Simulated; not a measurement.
{"formula": "La4Ni3Zn", "space_group": "Pmm2", "property": "orbital make-up of the electronic states", "method": {"name": "r²SCAN, with Löwdin's projections of the states", "program": "our DFT code", "known_error": "In our tests on 61 crystals, our DFT code and VASP agreed within 0.05 eV on a centre and 1 point on a share nine times in ten, but another choice of orbitals often changes a share by 10 to 60% of itself, and typically moves a centre by 0.1 eV, or by 0.3 for an early metal's d and 0.7 for a metal's p."}, "notes": ["Our DFT code projects the states on free atoms' orbitals, made orthogonal by Löwdin's method, and our own script averages over energy, so counts and shares are approximate.", "A shell's centre is the mean energy of the middle 80% of its filled states, over all its element's atoms, and its marks are the means around their 10% and 90% points. Its count includes its share of the bonds, so a formally empty shell has one too.", "In our tests against measurement (in arXiv:1505.05245 and arXiv:2007.11150), r²SCAN put the d states of Zn and Cd 1.6 to 3.2 eV too high.", "Energies are from the Fermi level, and states are counted down to −12 eV, or −17 for La 5d and Zn 3d. A shell may have gaps between its marks, so its centre is a mean and needn't be a level. Weight in a distant band can pull a mark far out, and the centre too.", "Densities of states are of both spins, and are converged to about 5%, except beside narrow peaks and in dips. Those at the Fermi level are averaged over about 0.1 eV, so beside a steep edge they take in its tail.", "The rest of the states lies in shells that aren't named, such as most elements' outer s, or in no orbital, as between the atoms. Most metals' empty p shells aren't projected on, so their neighbours' counts and shares take in part of that weight.", "The d shell of La is wide enough to take in part of the neighbours' states, so its weight in the filled states and at the Fermi level can be too high.", "The f shell of La is empty in the free atom, so its count is mixed in from other states, and its weight in the filled states and at the Fermi level depends much on the projection."], "values": {"filled_shells": {"La 5d": {"electrons_per_atom": 2.4, "centre_eV": -1.77, "lower_mark_eV": -3.8, "upper_mark_eV": -0.2}, "La 4f": {"electrons_per_atom": 0.2, "centre_eV": -1.41, "lower_mark_eV": -2.9, "upper_mark_eV": -0.2}, "Ni 3d": {"electrons_per_atom": 8.9, "centre_eV": -1.76, "lower_mark_eV": -2.4, "upper_mark_eV": -1.1}, "Zn 3d": {"electrons_per_atom": 9.9, "centre_eV": -7.34, "lower_mark_eV": -7.4, "upper_mark_eV": -7.3}}, "states_at_the_fermi_level_per_eV_per_atom": 0.9, "mean_states_per_eV_per_atom_in_ranges_from_the_fermi_level": {"−1.5 to 0 eV": 1.17, "−0.3 to 0 eV": 0.87, "0 to 0.3 eV": 0.82, "0 to 1.5 eV": 1.13}, "shares_at_the_fermi_level_percent": {"La 5d": 59, "Ni 3d": 15, "La 4f": 6, "the rest": 20}, "states_at_the_fermi_level_per_eV_per_atom_of_its_element": {"La 5d": 1.06, "La 4f": 0.099, "Ni 3d": 0.35, "Zn 3d": 0.012}}, "structure": {"cell": {"a": 3.917, "b": 4.528, "c": 10.812}, "sites": [["La", "1a", 0, 0, 0], ["La", "1b", 0, 0.5, 0.291], ["La", "1c", 0.5, 0, 0.5055], ["La", "1d", 0.5, 0.5, 0.7614], ["Ni", "1a", 0, 0, 0.6974], ["Ni", "1b", 0, 0.5, 0.5656], ["Ni", "1c", 0.5, 0, 0.1999], ["Zn", "1d", 0.5, 0.5, 0.0764]], "relaxed_in": "r²SCAN", "starting_structure": "a calculated one from the Alexandria database"}, "ground_state": {"method": "r²SCAN", "program": "our DFT code", "energy_above_hull_meV_per_atom": 21, "magnetic_order": "none"}, "notes_on_the_results": {"notes": ["Within 1.5 eV of the Fermi level the density of states, per eV and atom and averaged over about 0.1 eV, is highest (2.92) at the lower end of that range. Within 1.5 eV of the Fermi level it is lowest (0.59) at −0.85 eV."]}, "run_times": {"this_property": ["Our DFT code, r²SCAN single point with density of states (8 atoms, 288 k-points, 1,530-point k-mesh for the density of states): 59 s on 16 vCPUs (AMD EPYC)."]}}